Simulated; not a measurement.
{"formula": "Fe3Si", "space_group": "Fm-3m", "property": "sound speeds, the Debye temperature, and rough estimates of the thermal conductivity", "method": {"name": "Christoffel's equation for sound, starting from the crystal as relaxed in MS2", "program": "VASP 6.6.1", "run_in": "MS2", "by_quantity": ["Debye temperature, longitudinal speed of sound, transverse speed of sound: MS2, from the elastic constants"], "in_general": "The elastic constants, from strained cells in the ground state's own method, give the speeds and the Debye temperature. Cahill's model gives the conductivity of a glass, and Slack's formula a rough one for the crystal, with no scattering calculated and the anharmonicity guessed from Poisson's ratio. In our test on 51 measured crystals, with r²SCAN's elastic constants, Slack's was typically off by a factor of 2.6, either way. The ground state's own program gives the stresses. Our own scripts fit the elastic constants to them, and apply the published formulas.", "caveats": ["In our tests on magnetic metals, MS2's runs in VASP on one structure settled in states up to 0.17 eV per atom apart."]}, "values": {"longitudinal_sound_speed_of_a_polycrystal_in_km/s": 7.26, "shear_sound_speed_of_a_polycrystal_in_km/s": 4.09, "Debye_mean_of_the_sound_speeds_in_km/s": 4.48, "highest_sound_speed_in_any_direction_in_km/s": 7.9, "lowest_sound_speed_in_any_direction_in_km/s": 3.13, "acoustic_impedance_of_a_polycrystal_in_MRayl": 55.3, "Debye_temperature_from_the_elastic_constants_in_K": 606, "least_lattice_thermal_conductivity_at_300_K_by_Cahill's_model_in_W/(m_K)": 1.38, "lattice_thermal_conductivity_at_300_K_by_Slack's_formula_in_W/(m_K)": null}, "structure": {"cell": {"a": 5.547}, "sites": [["Fe", "4a", 0, 0, 0], ["Fe", "8c", 0.25, 0.25, 0.25], ["Si", "4b", 0.5, 0.5, 0.5]], "relaxed_in": "MS2", "starting_structure": "a measured one from the Crystallography Open Database"}, "notes_on_the_results": {"notes": ["Sound, from the elastic constants by VASP's MS2: in a polycrystal 7.26 km/s lengthwise and 4.09 in shear, from a bulk modulus of 232 GPa, a shear modulus of 127 GPa and a density of 7.61 g/cm³. Its acoustic impedance is 55.3 MRayl.", "The three waves' speeds in km/s are 6.60, 4.90 and 4.90 along a. Over all directions they range from 3.13 to 7.90.", "Debye temperature: 606 K, from a mean speed of 4.48 km/s, which is over the single crystal's directions and weights the slowest waves most.", "Cahill's model gives 1.38 W/(m K) at 300 K for the conductivity that its lattice would have as a glass, which is roughly the least that it could have.", "In MS2 it is a metal, whose electrons carry and scatter heat, so Slack's estimate is left out."]}, "run_times": {"this_calculation": ["The learned potential PET-OMat, finite-difference Hessian to precondition DFT's relaxation, 5 runs (8 atoms): 12 s each on 4 vCPUs (AMD EPYC), summing to 60 s.", "VASP, MS2 relaxation in a fixed cell for the elastic constants, 5 runs (8 atoms, 17×17×17 k-mesh, spin-polarised): from 71 min to 3.7 h (both of those: 4 steps) on 32 vCPUs, summing to 15 h.", "Together these used 485 vCPU-hours."]}}